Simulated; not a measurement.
{"formula": "Na2CaMoF8", "space_group": "Pmmm", "property": "relaxed structure and formation energy", "method": {"name": "r²SCAN+U (U = 2.7 eV on Mo)", "program": "dft", "known_error": "On oxides and halides with a U in our tests, it missed measured formation enthalpies by 0.03 eV per atom and volumes by 1% on average. Its competing phases and elements may have used any of our builds. Put on one zero, their energies agreed within 0.13 meV per atom in nine of ten, but about one magnetic run in fifty ended in another state."}, "notes": ["A learned potential took the relaxation's first steps, and DFT finished it. No distortion of lower symmetry was looked for, except any that an order of spins or orbitals brings, so the crystal may be unstable against one.", "The hull is built from a list of measured and predicted phases of these elements, in the same method. Most of those were relaxed by a learned potential and then loosely by DFT, which in a few left the potential's cell as it was.", "The energies of the metals with a U, and of O₂, F₂ and Cl₂, each have a shift that is fitted to measured formation enthalpies.", "In our tests on fluorides of Cr and Co, the method favoured the metal's higher valence by about 0.2 eV per metal atom, which bears on the energy above the hull.", "A label such as F1 counts that element's sites, in the structure's order.", "The formation energy is relative to bcc Na, fcc Ca, Mo's fitted energy and F₂'s fitted energy.", "Our list of phases has no other structure of this formula, so none was compared.", "The gap in r²SCAN+U may be too narrow, but a U on Mo or W can also open a gap in a crystal that is really a metal.", "r²SCAN+U can choose the wrong magnetic order, or give one to a crystal that really has none."], "caution": "Some of these results are doubtful; see the notes after them.", "structure": {"cell": {"a": 3.62, "b": 5.447, "c": 7.548}, "sites": [["Na", "2q", 0, 0, 0.2374], ["Ca", "1f", 0.5, 0.5, 0], ["Mo", "1h", 0.5, 0.5, 0.5], ["F", "2m", 0, 0.2529, 0], ["F", "2n", 0, 0.2901, 0.5], ["F", "4v", 0.5, 0.2759, 0.2852]], "relaxed_in": "r²SCAN+U (U = 2.7 eV on Mo)", "before_relaxation": {"source": "a calculated one from the Alexandria database", "space_group": "Pmmm", "cell": {"a": 3.693, "b": 5.544, "c": 7.686}, "sites": [["Na", "2q", 0, 0, 0.2375], ["Ca", "1f", 0.5, 0.5, 0], ["Mo", "1h", 0.5, 0.5, 0.5], ["F", "2m", 0, 0.2552, 0], ["F", "2n", 0, 0.29, 0.5], ["F", "4v", 0.5, 0.2756, 0.2846]]}}, "values": {"formation_energy_eV_per_atom": -3.227, "energy_above_hull_meV_per_atom": 40, "band_gap_eV": 3.04, "gap_is_direct": true, "least_direct_gap_eV": 3.04, "density_g_per_cm3": 3.73, "volume_Å3_per_atom": 12.4, "magnetic_order": "ferromagnetic", "kind_of_order_is_decided_in_this_method": false, "net_moment_μB_per_formula_unit": 2.0, "dimensions_of_bonding": 3, "is_polar": false, "nearest_neighbours_Å": {"Mo–F": 2.03, "Ca–F": 2.26, "Na–F": 2.26}, "neighbours": {"Na": "8 F (2 at 2.26, 4 at 2.38 and 2 at 2.53 Å) [NaF₈ cube]", "Ca": "8 F (4 at 2.26 and 4 at 2.48 Å) [CaF₈ cube]", "Mo": "8 F (4 at 2.03 and 4 at 2.14 Å) [MoF₈ cube]", "F1": "2 Ca at 2.26 Å and 2 Na at 2.26 Å", "F2": "2 Mo at 2.14 Å (115° apart) and 2 Na at 2.53 Å", "F3": "1 Mo at 2.03 Å, 2 Na at 2.38 Å and 1 Ca at 2.48 Å"}, "shortest_distances_of_other_pairs_Å": {"Na–Na": 3.58, "Ca–Ca": 3.62, "Mo–Mo": 3.62, "Na–Ca": 3.73, "Ca–Mo": 3.77, "Na–Mo": 3.82}, "lowest_mixture_of_other_formulas": [{"formula": "Na2MoF6", "space_group": "P2_1/c", "share_of_atoms": 0.75, "formation_energy_eV_per_atom": -2.936, "structure_is_by_analogy": true}, {"formula": "CaF2", "space_group": "Fm-3m", "share_of_atoms": 0.25, "formation_energy_eV_per_atom": -4.259, "structure_is_from": "the Materials Project"}], "energy_above_that_mixture_meV_per_atom": 40}, "notes_on_the_results": {"notes": ["Another state ties with parallel spins, which are shown by convention.", "Through its 8 F, Na shares edges with 4 Na, 4 Ca and 4 Mo. Through its 8 F, Ca shares edges with 8 Na, 2 Ca and 2 Mo. Through its 8 F, Mo shares edges with 8 Na, 2 Ca and 2 Mo.", "The magnetic order is undecided, since the lowest states are too close to rank with confidence.", "The gap depends on the order: in r²SCAN+U and on the same k-points, another state, with opposed spins and no net moment, has a gap that is 0.08 eV wider.", "Occupations of the d shells' natural orbitals, out of 1 for each spin, with U = 2.7 eV on Mo: Mo, majority 0.98 × 2, 0.30, 0.28, 0.24 and minority 0.27, 0.24, 0.21, 0.12, 0.11.", "The electrons with a U may settle in several states, and this is the lowest that a search found in this cell.", "The band gap is direct, at the zone-boundary point k = (0.5, 0.5, 0). Both edges of the gap belong to the majority spin. Here k is in the reciprocal axes of the conventional cell.", "A U works against bonds between atoms of Mo or W, and favours moments in their place. In our tests the U stretched the Mo–Mo pairs of four halides 0.6 to 0.7 Å beyond their measured lengths, which r²SCAN alone missed by 0.2 to 0.3. It stretched two other crystals' by 0.2, and left several as they were. In this crystal, atoms of Mo or W have moments, and their polyhedra share edges or faces. Not all such neighbours really bond. But if these do, their moments, their couplings and the gap may be false, and a form with shorter bonds may be more stable."]}, "run_times": {"relaxation_and_ground_state": ["The learned potential PET-MAD, first guess at the structure, which DFT may not use (12 atoms): 16 s on 4 vCPUs (AMD EPYC).", "r²SCAN+U single point, 19 runs (spin-polarised): from 12 s (12 atoms, 60 k-points) to 88 s (12 atoms, 256 k-points) on 4 vCPUs (Intel Xeon), summing to 7.9 min.", "r²SCAN+U single point, 2 runs (spin-polarised): 19 s (48 atoms, 16 k-points, light settings) and 22 s (24 atoms, 128 k-points) on 16 vCPUs (Intel Xeon).", "r²SCAN+U search for the lowest filling of the orbitals, 2 runs (12 atoms, 16 k-points, spin-polarised, light settings): 14 to 25 s each on 4 vCPUs (Intel Xeon).", "r²SCAN+U relaxation (12 atoms, 60 k-points, spin-polarised, 6 steps): 28 s on 4 vCPUs (Intel Xeon).", "r²SCAN+U single point (12 atoms, 54 k-points, light settings): 12 s on 4 vCPUs (Intel Xeon).", "r²SCAN+U single point with band energies, 2 runs (12 atoms, 256 k-points, spin-polarised): 14 s (bands at 13 k-points) and 19 s (bands at 102 k-points) on 16 vCPUs (Intel Xeon).", "Together these used 58 vCPU-minutes."]}}